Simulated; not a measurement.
{"formula": "FePd12Cu3", "space_group": "P4/mmm", "property": "Bader charges", "method": {"name": "r²SCAN, with Bader's analysis of the density", "program": "our DFT code", "known_error": "In our tests on over 100 crystals, our DFT code's and VASP's mean charges of an element differed by 0.01 e in the median, and by about 0.3 e at most, in perchlorates, where our DFT code's match a calculation with all the electrons."}, "notes": ["Sites are numbered by element in the order of the structure's list, and are given only where an element's atoms differ by 0.05 e or more.", "A Bader charge is not an oxidation state: in a salt it's usually smaller, and in an alloy it also counts how the atoms share the space.", "Our own script averages the atoms' charges, and gives any maximum of the density on a bond between two like atoms of a non-metal or metalloid to those atoms.", "Electrons between the atoms, as in an electride, count as an atom's unless the density has a maximum there.", "The remaining notes are on the crystal's structure and ground state.", "r²SCAN puts the magnetic metals Cr, Fe and Co too low in energy beside many of their compounds, so one that has been made can seem unstable, most of all where that element is among its competing phases.", "r²SCAN can give a metal moments that are too large, or that the real one lacks, and can choose the wrong order."], "values": {"mean_charges_e": {"Fe": 0.87, "Pd": -0.15, "Cu": 0.31}, "charges_of_unlike_sites_e": {"Pd1": -0.25, "Pd2": -0.1, "Pd3": -0.12, "Pd4": -0.19, "Pd5": -0.11}, "mean_basin_volumes_Å3": {"Fe": 10.5, "Pd": 15.3, "Cu": 11.2}}, "structure": {"cell": {"a": 3.852, "c": 15.309}, "sites": [["Fe", "1a", 0, 0, 0], ["Pd", "1c", 0.5, 0.5, 0], ["Pd", "1d", 0.5, 0.5, 0.5], ["Pd", "2h", 0.5, 0.5, 0.2502], ["Pd", "4i", 0, 0.5, 0.1244], ["Pd", "4i", 0, 0.5, 0.3755], ["Cu", "1b", 0, 0, 0.5], ["Cu", "2g", 0, 0, 0.2508]], "relaxed_in": "r²SCAN", "starting_structure": "a calculated one from the Alexandria database"}, "ground_state": {"method": "r²SCAN", "program": "our DFT code", "energy_above_hull_meV_per_atom": 20, "magnetic_order": "ferromagnetic"}, "run_times": {"this_property": ["Our DFT code, r²SCAN single point with Bader charges (16 atoms, 1,152 k-points, spin-polarised): 96 s on 16 vCPUs (AMD EPYC)."]}}